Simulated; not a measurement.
{"series": "On bare rutile GeO₂(110), one Ge atom takes 4 of an anionic ligand", "what_changes": "the ligand", "about": "These values are gathered from the members' own records, and the series may have further members that aren't given here. A pair of members is compared in the methods that have both. The methods disagree on it if two put it in opposite orders, each by more than any stated margin, and it's otherwise too close to tell if one is within that margin. Signs are counted likewise. A percentage is null where the mean size is within the margin. Agreement between methods doesn't show that they're right.", "quantities": [{"quantity": "the energy to take up the last ligand from its acid, in eV", "methods_and_checks": ["A model of a step in thermal atomic layer etching. Materials and reagents are varied systematically, so this pair needn't be a known or workable etch. Each value is the energy of its equation's right side less the left, so a large positive one is a very unfavourable step. What isn't in square brackets is a gas. Each gas is the one written molecule, though some would condense or form dimers, as those of Al and Ga do strongly. Plane-wave PAW DFT, with no zero-point terms. Learned potentials proposed the structures, r²SCAN+rVV10 converged them, and any other method is a single point on those. RPBE has no dispersion term, so can put a state that dispersion binds, as it does a large adsorbed molecule, far too high. This sort missed our check against whether acetylacetone etches oxide powders continuously, a little or not at all, which tests only an order. Over 9 cases, the energy of an atom's whole removal from one flat face in r²SCAN+rVV10 put 7 of 20 like pairs (35%) in the measured order, where the mark was 75% and chance gives 50%. So these energies alone don't tell which oxides an acid etches. No other acid was tested. Split afterwards, 4 of 6 pairs of one valence were right, but only 3 of the other 14. The likely reason is that these energies lack the entropy of the gas that is used up, and so favour a metal that takes more ligands. With two or more ligands on the atom, one search alone can miss a far lower form. "], "members": [{"member": "HCOO", "note": "[Ge with 3 HCOO, 3 H] + HCOOH → [Ge with 4 HCOO, 4 H]. With 3 HCOO, the Ge atom has moved 2.1 Å from its site, and is already partly removed. With 4 HCOO, the Ge atom has moved 5.8 Å from its site, and is already partly removed. By a learned potential, the surface with 3 HCOO on its Ge atom and 3 H on its O atoms is metastable by about 2.7 eV. Its own record lists a doubt.", "r²SCAN+rVV10": -0.69, "HSE06-D3(BJ)": -0.59, "rev-vdW-DF2": -0.46, "RPBE": -0.2, "ωB97M-V": -0.7}, {"member": "acac", "note": "[Ge with 3 acac, 3 H] + Hacac → [Ge with 4 acac, 4 H]. With 3 acac, the Ge atom has moved 4.5 Å from its site, and is already partly removed. With 4 acac, the Ge atom has moved 6.0 Å from its site, and is already partly removed. acac is acetylacetonate. Its own record lists a doubt.", "r²SCAN+rVV10": -0.43, "HSE06-D3(BJ)": -0.33, "rev-vdW-DF2": -0.03, "ωB97M-V": -0.67}, {"member": "hfac", "note": "[Ge with 3 hfac, 3 H] + Hhfac → [Ge with 4 hfac, 4 H]. With 3 hfac, the Ge atom has moved 4.5 Å from its site, and is already partly removed. With 4 hfac, the Ge atom has moved 4.3 Å from its site, and is already partly removed. hfac is hexafluoroacetylacetonate. By a learned potential, the surface with 3 hfac on its Ge atom and 3 H on its O atoms is metastable by about 1.2 eV. Its own record lists a doubt.", "r²SCAN+rVV10": -0.59, "ωB97M-V": -0.79}]}, {"quantity": "the energy for the atom to leave with its ligands, in eV", "methods_and_checks": ["A model of a step in thermal atomic layer etching. Materials and reagents are varied systematically, so this pair needn't be a known or workable etch. Each value is the energy of its equation's right side less the left, so a large positive one is a very unfavourable step. What isn't in square brackets is a gas. Each gas is the one written molecule, though some would condense or form dimers, as those of Al and Ga do strongly. Plane-wave PAW DFT, with no zero-point terms. Learned potentials proposed the structures, r²SCAN+rVV10 converged them, and any other method is a single point on those. RPBE has no dispersion term, so can put a state that dispersion binds, as it does a large adsorbed molecule, far too high. This sort missed our check against whether acetylacetone etches oxide powders continuously, a little or not at all, which tests only an order. Over 9 cases, the energy of an atom's whole removal from one flat face in r²SCAN+rVV10 put 7 of 20 like pairs (35%) in the measured order, where the mark was 75% and chance gives 50%. So these energies alone don't tell which oxides an acid etches. No other acid was tested. Split afterwards, 4 of 6 pairs of one valence were right, but only 3 of the other 14. The likely reason is that these energies lack the entropy of the gas that is used up, and so favour a metal that takes more ligands. With two or more ligands on the atom, one search alone can miss a far lower form. "], "members": [{"member": "HCOO", "note": "[Ge with 4 HCOO, 4 H] → [vacancy, 4 H] + Ge(HCOO)₄. With 4 HCOO, the Ge atom has moved 5.8 Å from its site, and is already partly removed. By a learned potential, the surface with 4 HCOO on its Ge atom and 4 H on its O atoms is metastable by about 2.3 eV. Its own record lists a doubt.", "r²SCAN+rVV10": 2.96, "HSE06-D3(BJ)": 2.84, "rev-vdW-DF2": 2.26, "RPBE": 0.11, "ωB97M-V": 3.09}, {"member": "acac", "note": "[Ge with 4 acac, 4 H] → [vacancy, 4 H] + Ge(acac)₄. With 4 acac, the Ge atom has moved 6.0 Å from its site, and is already partly removed. Its own record lists a doubt.", "r²SCAN+rVV10": 3.5, "HSE06-D3(BJ)": 3.43, "rev-vdW-DF2": 2.64, "ωB97M-V": 3.84}, {"member": "hfac", "note": "[Ge with 4 hfac, 4 H] → [vacancy, 4 H] + Ge(hfac)₄. With 4 hfac, the Ge atom has moved 4.3 Å from its site, and is already partly removed. By a learned potential, the surface with 4 hfac on its Ge atom and 4 H on its O atoms is metastable by about 0.2 eV. Its own record lists a doubt.", "r²SCAN+rVV10": 2.66, "HSE06-D3(BJ)": 1.87, "ωB97M-V": 2.95}]}, {"quantity": "the energy of the whole removal from this site, in eV", "methods_and_checks": ["A model of a step in thermal atomic layer etching. Materials and reagents are varied systematically, so this pair needn't be a known or workable etch. Each value is the energy of its equation's right side less the left, so a large positive one is a very unfavourable step. What isn't in square brackets is a gas. Each gas is the one written molecule, though some would condense or form dimers, as those of Al and Ga do strongly. Plane-wave PAW DFT, with no zero-point terms. Learned potentials proposed the structures, r²SCAN+rVV10 converged them, and any other method is a single point on those. RPBE has no dispersion term, so can put a state that dispersion binds, as it does a large adsorbed molecule, far too high. This sort missed our check against whether acetylacetone etches oxide powders continuously, a little or not at all, which tests only an order. Over 9 cases, the energy of an atom's whole removal from one flat face in r²SCAN+rVV10 put 7 of 20 like pairs (35%) in the measured order, where the mark was 75% and chance gives 50%. So these energies alone don't tell which oxides an acid etches. No other acid was tested. Split afterwards, 4 of 6 pairs of one valence were right, but only 3 of the other 14. The likely reason is that these energies lack the entropy of the gas that is used up, and so favour a metal that takes more ligands. With two or more ligands on the atom, one search alone can miss a far lower form. "], "members": [{"member": "HCOO", "note": "[surface] + 4 HCOOH → [vacancy, 4 H] + Ge(HCOO)₄. Its own record lists a doubt.", "r²SCAN+rVV10": -1.5, "HSE06-D3(BJ)": -0.99, "rev-vdW-DF2": -1.14, "RPBE": -0.35, "ωB97M-V": -1.32}, {"member": "acac", "note": "[surface] + 4 Hacac → [vacancy, 4 H] + Ge(acac)₄. Its own record lists a doubt.", "r²SCAN+rVV10": -1.14, "HSE06-D3(BJ)": -0.68, "rev-vdW-DF2": -0.63, "RPBE": 0.88, "ωB97M-V": -1.29}, {"member": "hfac", "note": "[surface] + 4 Hhfac → [vacancy, 4 H] + Ge(hfac)₄. Its own record lists a doubt.", "r²SCAN+rVV10": -1.29, "HSE06-D3(BJ)": -0.6, "rev-vdW-DF2": -0.66, "RPBE": 1.1, "ωB97M-V": -1.33}], "agreement": {"margin": 0.03, "all methods but RPBE": {"on_each_member's_sign": {"agree": 3, "disagree": 0}, "on_each_pair's_order": {"agree": 0, "disagree": 1, "too_close_to_tell": 2}}, "all methods": {"on_each_member's_sign": {"agree": 1, "disagree": 2}, "on_each_pair's_order": {"agree": 0, "disagree": 1, "too_close_to_tell": 2}}, "HSE06-D3(BJ) against r²SCAN+rVV10": {"on_each_member's_sign": {"agree": 3, "disagree": 0}, "on_each_pair's_order": {"agree": 2, "disagree": 1}, "mean_difference": 0.553, "mean_absolute_difference_as_percent_of_the_mean_size": 42.2, "mean_absolute_difference_in_changes_between_members_as_percent_of_their_mean_size": 63.9}, "rev-vdW-DF2 against r²SCAN+rVV10": {"on_each_member's_sign": {"agree": 3, "disagree": 0}, "on_each_pair's_order": {"agree": 2, "disagree": 0, "too_close_to_tell": 1}, "mean_difference": 0.5, "mean_absolute_difference_as_percent_of_the_mean_size": 38.2, "mean_absolute_difference_in_changes_between_members_as_percent_of_their_mean_size": 75.0}, "ωB97M-V against r²SCAN+rVV10": {"on_each_member's_sign": {"agree": 3, "disagree": 0}, "on_each_pair's_order": {"agree": 1, "disagree": 0, "too_close_to_tell": 2}, "mean_difference": -0.00333, "mean_absolute_difference_as_percent_of_the_mean_size": 9.4, "mean_absolute_difference_in_changes_between_members_as_percent_of_their_mean_size": 91.7}, "RPBE against r²SCAN+rVV10": {"on_each_member's_sign": {"agree": 1, "disagree": 2}, "on_each_pair's_order": {"agree": 2, "disagree": 1}, "mean_difference": 1.85, "mean_absolute_difference_as_percent_of_the_mean_size": 141.5, "mean_absolute_difference_in_changes_between_members_as_percent_of_their_mean_size": 344.4}}}, {"quantity": "the energy of the whole removal from the bulk crystal, in eV", "methods_and_checks": ["A model of a step in thermal atomic layer etching. Materials and reagents are varied systematically, so this pair needn't be a known or workable etch. Each value is the energy of its equation's right side less the left, so a large positive one is a very unfavourable step. What isn't in square brackets is a gas. Each gas is the one written molecule, though some would condense or form dimers, as those of Al and Ga do strongly. Plane-wave PAW DFT, with no zero-point terms. Learned potentials proposed the structures, r²SCAN+rVV10 converged them, and any other method is a single point on those. RPBE has no dispersion term, so can put a state that dispersion binds, as it does a large adsorbed molecule, far too high. This sort missed our check against whether acetylacetone etches oxide powders continuously, a little or not at all, which tests only an order. Over 9 cases, the energy of an atom's whole removal from one flat face in r²SCAN+rVV10 put 7 of 20 like pairs (35%) in the measured order, where the mark was 75% and chance gives 50%. So these energies alone don't tell which oxides an acid etches. No other acid was tested. Split afterwards, 4 of 6 pairs of one valence were right, but only 3 of the other 14. The likely reason is that these energies lack the entropy of the gas that is used up, and so favour a metal that takes more ligands. With two or more ligands on the atom, one search alone can miss a far lower form. "], "members": [{"member": "HCOO", "note": "[Ge's share of the crystal] + 4 HCOOH → Ge(HCOO)₄ + 2 H₂O. Its own record lists a doubt.", "r²SCAN+rVV10": 0.95, "HSE06-D3(BJ)": 1.19, "rev-vdW-DF2": 0.83, "RPBE": 0.47, "ωB97M-V": 1.09}, {"member": "acac", "note": "[Ge's share of the crystal] + 4 Hacac → Ge(acac)₄ + 2 H₂O. Its own record lists a doubt.", "r²SCAN+rVV10": 1.31, "rev-vdW-DF2": 1.34, "RPBE": 1.7, "ωB97M-V": 1.12}, {"member": "hfac", "note": "[Ge's share of the crystal] + 4 Hhfac → Ge(hfac)₄ + 2 H₂O. Its own record lists a doubt.", "r²SCAN+rVV10": 1.16, "HSE06-D3(BJ)": 1.57, "rev-vdW-DF2": 1.31, "RPBE": 1.93, "ωB97M-V": 1.08}]}]}